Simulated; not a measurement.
{"series": "recombinative desorption, as the strain changes (reaction: Cl* + H* → HCl(g); crystal: Si; face: (001)-2×1; cover of the other sites: H; at neighbouring atoms of two dimers in one row (Si–Cl and Si–H))", "what_changes": "the strain", "about": "These values are gathered from the members' own records, and the series may have further members that aren't given here. A pair of members is compared in the methods that have both. The methods disagree on it if two put it in opposite orders, each by more than any stated margin, and it's otherwise too close to tell if one is within that margin. Signs are counted likewise. A percentage is null where the mean size is within the margin. Agreement between methods doesn't show that they're right.", "quantities": [{"quantity": "the barrier from the lowest earlier minimum on the surface to the saddle, in eV", "methods_and_checks": [{"for": ["strained by −3.0% in its plane"], "about": "Plane-wave PAW DFT on slabs in the DFT code, with no zero-point terms. A learned potential proposed the structures, r²SCAN+rVV10 converged them, and any other method is a single point on those. This sort of step missed our check against measurements. Against 6 measured barriers to the desorption of H₂ from Si, Ge and diamond, and of HCl and HBr from Ge, with zero-point terms added and the lowest of our mechanisms for each, r²SCAN+rVV10 was off by 0.33 eV on average (15% of their mean size), and too high in 4. On the same structures the error was 0.34 eV (15%) in HSE06-D3(BJ), 0.43 eV (19%) in rev-vdW-DF2, 0.49 eV (21%) in RPBE. Of 8 differences over 0.3 eV between those cases, r²SCAN+rVV10 had the right sign in 8, and was off by 0.63 eV (39%) on average. Most of the references rest on desorption peaks with an assumed prefactor, and are uncertain by about 15%. The largest misses, on diamond, are each for one mechanism. RPBE has no dispersion term, so can put a state that dispersion binds, as it does a large adsorbed molecule, far too high. The methods' agreement is therefore also counted without it. A value “on a cluster” is a hybrid's on the slab, corrected to the named method on a cluster that is cut from it, and so isn't independent of that hybrid's."}, {"for": ["strained by −1.5% in its plane", "none", "strained by +1.5% in its plane", "strained by +3.0% in its plane"], "about": "Plane-wave PAW DFT on slabs in the DFT code, with no zero-point terms. A learned potential proposed the structures, r²SCAN+rVV10 converged them, and any other method is a single point on those. This sort of step missed our check against measurements. Against 6 measured barriers to the desorption of H₂ from Si, Ge and diamond, and of HCl and HBr from Ge, with zero-point terms added and the lowest of our mechanisms for each, r²SCAN+rVV10 was off by 0.33 eV on average (15% of their mean size), and too high in 4. On the same structures the error was 0.34 eV (15%) in HSE06-D3(BJ), 0.43 eV (19%) in rev-vdW-DF2, 0.49 eV (21%) in RPBE. Of 8 differences over 0.3 eV between those cases, r²SCAN+rVV10 had the right sign in 8, and was off by 0.63 eV (39%) on average. Most of the references rest on desorption peaks with an assumed prefactor, and are uncertain by about 15%. The largest misses, on diamond, are each for one mechanism. RPBE has no dispersion term, so can put a state that dispersion binds, as it does a large adsorbed molecule, far too high. The methods' agreement is therefore also counted without it."}], "members": [{"member": "strained by −3.0% in its plane", "note": "Its own record lists a doubt. Its saddle is very loose, or another motion's.", "r²SCAN+rVV10": 3.08, "CCSD(T) on a cluster": 3.14, "HSE06-D3(BJ)": 3.02, "rev-vdW-DF2": 2.79, "RPBE": 2.8, "ωB97M-V on a cluster": 3.11}, {"member": "strained by −1.5% in its plane", "note": "No path was found."}, {"member": "none", "note": "No path was found."}, {"member": "strained by +1.5% in its plane", "note": "Its own record lists a doubt.", "r²SCAN+rVV10": 2.98, "HSE06-D3(BJ)": 2.95, "rev-vdW-DF2": 2.74, "RPBE": 2.7}, {"member": "strained by +3.0% in its plane", "r²SCAN+rVV10": 2.97, "HSE06-D3(BJ)": 2.95, "rev-vdW-DF2": 2.73, "RPBE": 2.7}], "agreement": {"margin": 0.03, "all methods but CCSD(T) on a cluster and RPBE and ωB97M-V on a cluster": {"on_each_member's_sign": {"agree": 3, "disagree": 0}, "on_each_pair's_order": {"agree": 2, "disagree": 0, "too_close_to_tell": 1}}, "all methods": {"on_each_member's_sign": {"agree": 3, "disagree": 0}, "on_each_pair's_order": {"agree": 2, "disagree": 0, "too_close_to_tell": 1}}, "HSE06-D3(BJ) against r²SCAN+rVV10": {"on_each_member's_sign": {"agree": 3, "disagree": 0}, "on_each_pair's_order": {"agree": 2, "disagree": 0, "too_close_to_tell": 1}, "mean_difference": -0.0367, "mean_absolute_difference_as_percent_of_the_mean_size": 1.2, "mean_absolute_difference_in_changes_between_members_as_percent_of_their_mean_size": 36.4}, "rev-vdW-DF2 against r²SCAN+rVV10": {"on_each_member's_sign": {"agree": 3, "disagree": 0}, "on_each_pair's_order": {"agree": 2, "disagree": 0, "too_close_to_tell": 1}, "mean_difference": -0.257, "mean_absolute_difference_as_percent_of_the_mean_size": 8.5, "mean_absolute_difference_in_changes_between_members_as_percent_of_their_mean_size": 45.5}, "RPBE against r²SCAN+rVV10": {"on_each_member's_sign": {"agree": 3, "disagree": 0}, "on_each_pair's_order": {"agree": 2, "disagree": 0, "too_close_to_tell": 1}, "mean_difference": -0.277, "mean_absolute_difference_as_percent_of_the_mean_size": 9.2, "mean_absolute_difference_in_changes_between_members_as_percent_of_their_mean_size": 9.1}}}, {"quantity": "the largest rise on the whole way from the reactants to the products, any desorption included, in eV", "methods_and_checks": [{"for": ["strained by −3.0% in its plane"], "about": "Plane-wave PAW DFT on slabs in the DFT code, with no zero-point terms. A learned potential proposed the structures, r²SCAN+rVV10 converged them, and any other method is a single point on those. This sort of step missed our check against measurements. Against 6 measured barriers to the desorption of H₂ from Si, Ge and diamond, and of HCl and HBr from Ge, with zero-point terms added and the lowest of our mechanisms for each, r²SCAN+rVV10 was off by 0.33 eV on average (15% of their mean size), and too high in 4. On the same structures the error was 0.34 eV (15%) in HSE06-D3(BJ), 0.43 eV (19%) in rev-vdW-DF2, 0.49 eV (21%) in RPBE. Of 8 differences over 0.3 eV between those cases, r²SCAN+rVV10 had the right sign in 8, and was off by 0.63 eV (39%) on average. Most of the references rest on desorption peaks with an assumed prefactor, and are uncertain by about 15%. The largest misses, on diamond, are each for one mechanism. RPBE has no dispersion term, so can put a state that dispersion binds, as it does a large adsorbed molecule, far too high. The methods' agreement is therefore also counted without it. A value “on a cluster” is a hybrid's on the slab, corrected to the named method on a cluster that is cut from it, and so isn't independent of that hybrid's."}, {"for": ["strained by −1.5% in its plane", "none", "strained by +1.5% in its plane", "strained by +3.0% in its plane"], "about": "Plane-wave PAW DFT on slabs in the DFT code, with no zero-point terms. A learned potential proposed the structures, r²SCAN+rVV10 converged them, and any other method is a single point on those. This sort of step missed our check against measurements. Against 6 measured barriers to the desorption of H₂ from Si, Ge and diamond, and of HCl and HBr from Ge, with zero-point terms added and the lowest of our mechanisms for each, r²SCAN+rVV10 was off by 0.33 eV on average (15% of their mean size), and too high in 4. On the same structures the error was 0.34 eV (15%) in HSE06-D3(BJ), 0.43 eV (19%) in rev-vdW-DF2, 0.49 eV (21%) in RPBE. Of 8 differences over 0.3 eV between those cases, r²SCAN+rVV10 had the right sign in 8, and was off by 0.63 eV (39%) on average. Most of the references rest on desorption peaks with an assumed prefactor, and are uncertain by about 15%. The largest misses, on diamond, are each for one mechanism. RPBE has no dispersion term, so can put a state that dispersion binds, as it does a large adsorbed molecule, far too high. The methods' agreement is therefore also counted without it."}], "members": [{"member": "strained by −3.0% in its plane", "note": "Its own record lists a doubt.", "r²SCAN+rVV10": 3.2, "HSE06-D3(BJ)": 3.2, "rev-vdW-DF2": 3.14, "RPBE": 2.8}, {"member": "strained by −1.5% in its plane", "note": "No path was found."}, {"member": "none", "note": "No path was found."}, {"member": "strained by +1.5% in its plane", "note": "Its own record lists a doubt.", "r²SCAN+rVV10": 3.13, "HSE06-D3(BJ)": 3.12, "rev-vdW-DF2": 3.08, "RPBE": 2.83}, {"member": "strained by +3.0% in its plane", "r²SCAN+rVV10": 3.11, "HSE06-D3(BJ)": 3.1, "rev-vdW-DF2": 3.05, "RPBE": 2.82}], "agreement": {"margin": 0.03, "all methods but RPBE": {"on_each_member's_sign": {"agree": 3, "disagree": 0}, "on_each_pair's_order": {"agree": 2, "disagree": 0, "too_close_to_tell": 1}}, "all methods": {"on_each_member's_sign": {"agree": 3, "disagree": 0}, "on_each_pair's_order": {"agree": 0, "disagree": 0, "too_close_to_tell": 3}}, "HSE06-D3(BJ) against r²SCAN+rVV10": {"on_each_member's_sign": {"agree": 3, "disagree": 0}, "on_each_pair's_order": {"agree": 2, "disagree": 0, "too_close_to_tell": 1}, "mean_difference": -0.00667, "mean_absolute_difference_as_percent_of_the_mean_size": 0.2, "mean_absolute_difference_in_changes_between_members_as_percent_of_their_mean_size": 11.1}, "rev-vdW-DF2 against r²SCAN+rVV10": {"on_each_member's_sign": {"agree": 3, "disagree": 0}, "on_each_pair's_order": {"agree": 2, "disagree": 0, "too_close_to_tell": 1}, "mean_difference": -0.0567, "mean_absolute_difference_as_percent_of_the_mean_size": 1.8, "mean_absolute_difference_in_changes_between_members_as_percent_of_their_mean_size": 11.1}, "RPBE against r²SCAN+rVV10": {"on_each_member's_sign": {"agree": 3, "disagree": 0}, "on_each_pair's_order": {"agree": 0, "disagree": 0, "too_close_to_tell": 3}, "mean_difference": -0.33, "mean_absolute_difference_as_percent_of_the_mean_size": 10.5, "mean_absolute_difference_in_changes_between_members_as_percent_of_their_mean_size": 122.2}}}, {"quantity": "the reaction energy, in eV", "methods_and_checks": [{"for": ["strained by −3.0% in its plane"], "about": "Plane-wave PAW DFT on slabs in the DFT code, with no zero-point terms. A learned potential proposed the structures, r²SCAN+rVV10 converged them, and any other method is a single point on those. This sort of step missed our check against measurements. Against 6 measured barriers to the desorption of H₂ from Si, Ge and diamond, and of HCl and HBr from Ge, with zero-point terms added and the lowest of our mechanisms for each, r²SCAN+rVV10 was off by 0.33 eV on average (15% of their mean size), and too high in 4. On the same structures the error was 0.34 eV (15%) in HSE06-D3(BJ), 0.43 eV (19%) in rev-vdW-DF2, 0.49 eV (21%) in RPBE. Of 8 differences over 0.3 eV between those cases, r²SCAN+rVV10 had the right sign in 8, and was off by 0.63 eV (39%) on average. Most of the references rest on desorption peaks with an assumed prefactor, and are uncertain by about 15%. The largest misses, on diamond, are each for one mechanism. RPBE has no dispersion term, so can put a state that dispersion binds, as it does a large adsorbed molecule, far too high. The methods' agreement is therefore also counted without it. A value “on a cluster” is a hybrid's on the slab, corrected to the named method on a cluster that is cut from it, and so isn't independent of that hybrid's."}, {"for": ["strained by −1.5% in its plane", "none", "strained by +1.5% in its plane", "strained by +3.0% in its plane"], "about": "Plane-wave PAW DFT on slabs in the DFT code, with no zero-point terms. A learned potential proposed the structures, r²SCAN+rVV10 converged them, and any other method is a single point on those. This sort of step missed our check against measurements. Against 6 measured barriers to the desorption of H₂ from Si, Ge and diamond, and of HCl and HBr from Ge, with zero-point terms added and the lowest of our mechanisms for each, r²SCAN+rVV10 was off by 0.33 eV on average (15% of their mean size), and too high in 4. On the same structures the error was 0.34 eV (15%) in HSE06-D3(BJ), 0.43 eV (19%) in rev-vdW-DF2, 0.49 eV (21%) in RPBE. Of 8 differences over 0.3 eV between those cases, r²SCAN+rVV10 had the right sign in 8, and was off by 0.63 eV (39%) on average. Most of the references rest on desorption peaks with an assumed prefactor, and are uncertain by about 15%. The largest misses, on diamond, are each for one mechanism. RPBE has no dispersion term, so can put a state that dispersion binds, as it does a large adsorbed molecule, far too high. The methods' agreement is therefore also counted without it."}], "members": [{"member": "strained by −3.0% in its plane", "note": "Its own record lists a doubt.", "r²SCAN+rVV10": 3.2, "HSE06-D3(BJ)": 3.2, "rev-vdW-DF2": 3.14, "RPBE": 2.78}, {"member": "strained by −1.5% in its plane", "r²SCAN+rVV10": 3.18, "HSE06-D3(BJ)": 3.18, "rev-vdW-DF2": 3.12, "RPBE": 2.76, "ωB97M-V": 3.54}, {"member": "none", "r²SCAN+rVV10": 3.16, "HSE06-D3(BJ)": 3.15, "rev-vdW-DF2": 3.1, "RPBE": 2.75, "ωB97M-V": 3.51}, {"member": "strained by +1.5% in its plane", "note": "Its own record lists a doubt.", "r²SCAN+rVV10": 3.13, "HSE06-D3(BJ)": 3.12, "rev-vdW-DF2": 3.08, "RPBE": 2.73}, {"member": "strained by +3.0% in its plane", "r²SCAN+rVV10": 3.11, "HSE06-D3(BJ)": 3.1, "rev-vdW-DF2": 3.05, "RPBE": 2.72}], "agreement": {"margin": 0.03, "all methods but RPBE": {"on_each_member's_sign": {"agree": 5, "disagree": 0}, "on_each_pair's_order": {"agree": 6, "disagree": 0, "too_close_to_tell": 4}}, "all methods": {"on_each_member's_sign": {"agree": 5, "disagree": 0}, "on_each_pair's_order": {"agree": 3, "disagree": 0, "too_close_to_tell": 7}}, "HSE06-D3(BJ) against r²SCAN+rVV10": {"on_each_member's_sign": {"agree": 5, "disagree": 0}, "on_each_pair's_order": {"agree": 6, "disagree": 0, "too_close_to_tell": 4}, "mean_difference": -0.006, "mean_absolute_difference_as_percent_of_the_mean_size": 0.2, "mean_absolute_difference_in_changes_between_members_as_percent_of_their_mean_size": 13.0}, "rev-vdW-DF2 against r²SCAN+rVV10": {"on_each_member's_sign": {"agree": 5, "disagree": 0}, "on_each_pair's_order": {"agree": 6, "disagree": 0, "too_close_to_tell": 4}, "mean_difference": -0.058, "mean_absolute_difference_as_percent_of_the_mean_size": 1.8, "mean_absolute_difference_in_changes_between_members_as_percent_of_their_mean_size": 8.7}, "ωB97M-V against r²SCAN+rVV10": {"on_each_member's_sign": {"agree": 2, "disagree": 0}, "on_each_pair's_order": {"agree": 0, "disagree": 0, "too_close_to_tell": 1}, "mean_difference": 0.355, "mean_absolute_difference_as_percent_of_the_mean_size": 11.2, "mean_absolute_difference_in_changes_between_members_as_percent_of_their_mean_size": null}, "RPBE against r²SCAN+rVV10": {"on_each_member's_sign": {"agree": 5, "disagree": 0}, "on_each_pair's_order": {"agree": 3, "disagree": 0, "too_close_to_tell": 7}, "mean_difference": -0.408, "mean_absolute_difference_as_percent_of_the_mean_size": 12.9, "mean_absolute_difference_in_changes_between_members_as_percent_of_their_mean_size": 34.8}}}]}